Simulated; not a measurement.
{"formula": "CrPd5Au2", "space_group": "I4/mmm", "property": "Bader charges", "method": {"name": "r²SCAN, with Bader's analysis of the density", "program": "our DFT code", "known_error": "In our tests on over 100 crystals, our DFT code's and VASP's mean charges of an element differed by 0.01 e in the median, and by about 0.3 e at most, in perchlorates, where our DFT code's match a calculation with all the electrons."}, "notes": ["Sites are numbered by element in the order of the structure's list, and are given only where an element's atoms differ by 0.05 e or more.", "A Bader charge is not an oxidation state: in a salt it's usually smaller, and in an alloy it also counts how the atoms share the space.", "Our own script averages the atoms' charges, and gives any maximum of the density on a bond between two like atoms of a non-metal or metalloid to those atoms.", "Electrons between the atoms, as in an electride, count as an atom's unless the density has a maximum there.", "The values leave out spin–orbit coupling.", "The remaining notes are on the crystal's structure and ground state.", "r²SCAN puts the magnetic metals Cr, Fe and Co too low in energy beside many of their compounds, so one that has been made can seem unstable, most of all where that element is among its competing phases.", "r²SCAN can give a metal moments that are too large, or that the real one lacks, and can choose the wrong order."], "structure": {"cell": {"a": 5.631, "c": 7.829}, "sites": [["Cr", "2a", 0, 0, 0], ["Pd", "2b", 0, 0, 0.5], ["Pd", "8f", 0.25, 0.25, 0.25], ["Au", "4c", 0, 0.5, 0]], "relaxed_in": "r²SCAN", "starting_structure": "a calculated one from the Alexandria database"}, "values": {"mean_charges_e": {"Cr": 1.03, "Pd": -0.08, "Au": -0.31}, "charges_of_unlike_sites_e": {"Pd1": 0.04, "Pd2": -0.11}, "mean_basin_volumes_Å3": {"Cr": 11.0, "Pd": 15.5, "Au": 17.8}}, "ground_state": {"method": "r²SCAN", "program": "our DFT code", "energy_above_hull_meV_per_atom": 11, "magnetic_order": "ferromagnetic"}, "run_times": {"this_property": ["Our DFT code, r²SCAN single point with Bader charges (8 atoms, 1,024 k-points, spin-polarised): 27 s on 16 vCPUs (AMD EPYC)."]}}